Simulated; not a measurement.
{"formula": "La5ZnTe4", "space_group": "I4/m", "property": "surface energy and work function", "of": {"face": "(1 0 0)", "terminations": ["half a plane of LaTe, with LaZn at 0.98 Å beneath it as cut", "half a plane of LaTe, with Te at 1.02 Å beneath it as cut"]}, "method": {"name": "r²SCAN+rVV10 on a slab", "program": "dft", "known_error": "In our r²SCAN tests, work functions were 0.2 eV too low on average and up to 0.7 (37 faces of 16 crystals), and five elements' mean surface energies within 21% of measurement; compounds' are untested."}, "notes": ["The surface stress is rough: in our test on one face of a metal, it went from 0.8 to 1.9 N/m with the mesh and the thickness.", "The cut leaves half of one plane on each side, and a face that ends in a whole plane can have very different values.", "The cut breaks 10.0 La–Te (3.22 to 3.26 Å) and 2.3 La–Zn (3.11 Å) bonds per nm², for the two new faces together.", "The slab's two sides differ, so its energy and stress are their means, and any pair of numbers is in the order of the terminations.", "The slab is bare and stoichiometric. A learned potential (PET-OMat) chose its cut and starting positions, from which r²SCAN+rVV10 relaxed it, with its middle held. A reconstruction may have been missed, and no other thickness was tried.", "The values leave out spin–orbit coupling."], "values": {"mean_surface_energy_J_per_m2": 0.84, "work_function_eV": [2.93, 2.88], "mean_tensile_surface_stress_averaged_over_directions_N_per_m": 0.7, "outer_atoms_move_out_from_slab_middle_A": [{"La": -0.18, "Te": 0.14}, {"La": -0.3, "Te": 0.12}]}, "structure": {"cell": {"a": 10.152, "c": 6.431}, "sites": [["La", "2a", 0, 0, 0], ["La", "8h", 0.2103, 0.4018, 0], ["Zn", "2b", 0, 0, 0.5], ["Te", "8h", 0.0951, 0.6968, 0]], "relaxed_in": "r²SCAN+rVV10", "starting_structure": "a calculated one from the Alexandria database", "slab": {"atoms": 60, "thickness_A": 15.2, "surface_cell": {"a": 6.43, "b": 20.3, "gamma": 90.0}}}, "ground_state": {"method": "r²SCAN+rVV10", "program": "dft", "energy_above_hull_meV_per_atom": 11, "magnetic_order": "none"}, "notes_on_the_results": {"notes": ["Another cut of this face gives 0.81 J/m², as the mean of its two sides.", "Another cut of this face gives 0.85 J/m²."]}, "run_times": {"this_property": ["The learned potential PET-OMat, first guess at the structure, which DFT may not use (10 atoms): 8 s on 4 vCPUs (AMD EPYC).", "The learned potential PET-OMat, screening and relaxations of candidate slabs, 3 runs (at most 112 atoms): from 39 s (1 face) to 3.1 min (14 faces) on 16 vCPUs (AMD EPYC), summing to 4.6 min.", "r²SCAN+rVV10 relaxation in a fixed cell, 5 runs (cell with vacuum): from 25 s (20 atoms, 36 k-points, 4 steps) to 3.4 min (60 atoms, 12 k-points, 5 steps) on 16 vCPUs, summing to 12 min.", "r²SCAN+rVV10 single point, 9 runs: from 57 s (10 atoms, 756 k-points) to 3.3 min (60 atoms, 27 k-points, cell with vacuum) on 16 vCPUs, summing to 16 min.", "Together these used 8.5 vCPU-hours.", "These runs were for 5 cuts of its faces together."]}}